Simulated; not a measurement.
{"formula": "Na2Zn2(C2O4)3·2H2O", "space_group": "P2_1/c", "property": "electric field gradients and quadrupole couplings", "method": {"name": "r²SCAN+rVV10", "program": "dft", "known_error": "In our tests on 74 crystals, 83 quadrupole couplings of various elements lay typically 10% from the measured ones, and within 25% four times in five, though small ones can be far off."}, "notes": ["The gradients are for atoms at rest. Vzz is the tensor's principal value of largest size. A coupling is the size of eQVzz/h, for the isotope's tabulated quadrupole moment Q (Stone, IAEA, INDC(NDS)-0833, 2021). A site's number counts its element's sites in the structure's order.", "Our tests had no ²H. Where water or a CH₃, NH₃ or NH₄ group turns, a measured coupling is an average, and can be far smaller.", "The remaining notes are on the crystal's structure and ground state.", "The gap in r²SCAN+rVV10 is typically 20 to 30% too narrow, by our tests."], "structure": {"cell": {"a": 5.868, "b": 15.463, "c": 6.774, "beta": 99.73}, "sites": [["Na", "4e", 0.0292, 0.1852, 0.1883], ["Zn", "4e", 0.2339, 0.0993, 0.789], ["H", "4e", 0.3295, 0.0257, 0.1425], ["H", "4e", 0.4551, 0.1185, 0.1523], ["C", "4e", 0.0063, 0.5374, 0.0761], ["C", "4e", 0.2953, 0.6506, 0.7121], ["C", "4e", 0.4471, 0.7332, 0.7444], ["O", "4e", 0.0813, 0.6626, 0.6694], ["O", "4e", 0.0982, 0.1057, 0.4837], ["O", "4e", 0.1187, 0.5251, 0.2486], ["O", "4e", 0.3144, 0.0856, 0.0932], ["O", "4e", 0.343, 0.2241, 0.7708], ["O", "4e", 0.3537, 0.698, 0.2831], ["O", "4e", 0.4016, 0.5797, 0.7308]], "relaxed_in": "r²SCAN+rVV10", "starting_structure": "a calculated one from the Materials Project"}, "values": {"sites": {"Na": {"Vzz_1e21_V_per_m2": -0.88, "asymmetry": 0.34, "Vzz_axis": "along a (towards a neighbouring O)", "isotope": "23Na", "quadrupole_coupling_size_MHz": 2.22, "highest_NQR_line_MHz": 1.13}, "Zn": {"Vzz_1e21_V_per_m2": 4.82, "asymmetry": 0.27, "isotope": "67Zn", "quadrupole_coupling_size_MHz": 14.2, "highest_NQR_line_MHz": 4.2}, "H1": {"Vzz_1e21_V_per_m2": 3.33, "asymmetry": 0.11, "isotope": "2H", "quadrupole_coupling_size_MHz": 0.23, "highest_NQR_line_MHz": 0.178}, "H2": {"Vzz_1e21_V_per_m2": 2.86, "asymmetry": 0.12, "isotope": "2H", "quadrupole_coupling_size_MHz": 0.198, "highest_NQR_line_MHz": 0.154}, "C1": {"Vzz_1e21_V_per_m2": 3.71, "asymmetry": 0.29}, "C2": {"Vzz_1e21_V_per_m2": 3.84, "asymmetry": 0.34}, "C3": {"Vzz_1e21_V_per_m2": 3.79, "asymmetry": 0.29}, "O1": {"Vzz_1e21_V_per_m2": -13.1, "asymmetry": 0.57, "isotope": "17O", "quadrupole_coupling_size_MHz": 8.12, "highest_NQR_line_MHz": 2.31}, "O2": {"Vzz_1e21_V_per_m2": -11.0, "asymmetry": 0.62, "isotope": "17O", "quadrupole_coupling_size_MHz": 6.78, "highest_NQR_line_MHz": 1.91}, "O3": {"Vzz_1e21_V_per_m2": -10.7, "asymmetry": 0.7, "isotope": "17O", "quadrupole_coupling_size_MHz": 6.62, "highest_NQR_line_MHz": 1.84}, "O4": {"Vzz_1e21_V_per_m2": -12.3, "asymmetry": 0.74, "isotope": "17O", "quadrupole_coupling_size_MHz": 7.62, "highest_NQR_line_MHz": 2.11}, "O5": {"Vzz_1e21_V_per_m2": -10.5, "asymmetry": 0.79, "isotope": "17O", "quadrupole_coupling_size_MHz": 6.52, "highest_NQR_line_MHz": 1.78}, "O6": {"Vzz_1e21_V_per_m2": -12.9, "asymmetry": 0.4, "isotope": "17O", "quadrupole_coupling_size_MHz": 7.98, "highest_NQR_line_MHz": 2.32}, "O7": {"Vzz_1e21_V_per_m2": -11.3, "asymmetry": 0.63, "isotope": "17O", "quadrupole_coupling_size_MHz": 6.98, "highest_NQR_line_MHz": 1.96}}}, "ground_state": {"method": "r²SCAN+rVV10", "program": "dft", "energy_above_hull_meV_per_atom": 71, "magnetic_order": "none"}, "run_times": {"this_property": ["r²SCAN+rVV10 single point with electric field gradients (56 atoms, 72 k-points): 36 s on 16 vCPUs (AMD EPYC)."]}}